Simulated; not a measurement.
{"formula": "SrNi12Si6", "space_group": "R-3m", "property": "electric field gradients and quadrupole couplings", "method": {"name": "r²SCAN", "program": "our DFT code", "known_error": "In our tests on 74 crystals, 83 quadrupole couplings of various elements lay typically 10% from the measured ones, and within 25% four times in five, though small ones can be far off."}, "notes": ["The gradients are for atoms at rest. Vzz is the tensor's principal value of largest size. A coupling is the size of eQVzz/h, for the isotope's tabulated quadrupole moment Q (Stone, IAEA, INDC(NDS)-0833, 2021). A site's number counts its element's sites in the structure's order."], "caution": "Some of these results are doubtful; see the notes after them.", "structure": {"cell": {"a": 10.392, "c": 7.801}, "sites": [["Sr", "3a", 0, 0, 0], ["Ni", "18g", 0.3725, 0, 0.5], ["Ni", "18h", 0.0932, 0.9068, 0.3506], ["Si", "18h", 0.1454, 0.8546, 0.6094]], "relaxed_in": "r²SCAN", "starting_structure": "a calculated one from the Alexandria database"}, "values": {"sites": {"Sr": {"Vzz_1e21_V_per_m2": -2.51, "asymmetry": 0.0, "isotope": "87Sr", "quadrupole_coupling_size_MHz": 18.5, "highest_NQR_line_MHz": 3.09}, "Ni1": {"Vzz_1e21_V_per_m2": -1.61, "asymmetry": 0.49, "Vzz_axis": "at 59° to its shortest bond (to Si)", "isotope": "61Ni", "quadrupole_coupling_size_MHz": 6.31, "highest_NQR_line_MHz": 3.28}, "Ni2": {"Vzz_1e21_V_per_m2": 2.61, "asymmetry": 0.43, "Vzz_axis": "at 17° to its shortest bond (to Si)", "isotope": "61Ni", "quadrupole_coupling_size_MHz": 10.2, "highest_NQR_line_MHz": 5.28}, "Si": {"Vzz_1e21_V_per_m2": 2.43, "asymmetry": 0.35}}}, "ground_state": {"method": "r²SCAN", "program": "our DFT code", "energy_above_hull_meV_per_atom": 86, "magnetic_order": "none"}, "notes_on_the_results": {"notes": ["By Löwdin's projections, Ni1's d orbitals hold 8.91 electrons, and dxy + dx²−y² − (dxz + dyz)/2 − dz² is −0.07, with z along the axis of Vzz; Ni2's d orbitals hold 8.94 electrons, and dxy + dx²−y² − (dxz + dyz)/2 − dz² is +0.02, with z along the axis of Vzz. These counts move charge from anions to cations, so they compare only between sites with like neighbours, and to about 0.03 electron. A positive imbalance makes Vzz more positive, but uneven p orbitals, which aren't counted, often outweigh it.", "The gradient at Ni1 and Ni2 is less sure than the known error says. In our repeats of gradients over 0.3 × 10²¹ V/m² that passed our other checks, our DFT code's and VASP's sizes differed by over a quarter at 17 of 48 sites of Ni and 12 of 44 of Ir, against 4% of all others.", "At Sr and Si, a coarser mesh of k-points may change the gradient by up to a quarter, or by 0.04 × 10²¹ V/m² where it is small."]}, "run_times": {"this_property": ["Our DFT code, r²SCAN single point with electric field gradients, 2 runs (19 atoms): 15 s (448 k-points) and 62 s (800 k-points) on 16 vCPUs (Intel Xeon).", "Our DFT code, r²SCAN single point (19 atoms, 448 k-points): 38 s on 16 vCPUs (Intel Xeon).", "Together these used 31 vCPU-minutes."]}}